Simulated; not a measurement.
{"formula": "PbMgCrCl6", "space_group": "Cc", "property": "relaxed structure and formation energy", "method": {"name": "r²SCAN+U+rVV10 (U = 1 eV on Cr)", "program": "dft", "known_error": "On oxides and halides with a U in our tests, it missed measured formation enthalpies by 0.03 eV per atom and volumes by 2% on average. Its competing phases and elements may have used any of our builds. Put on one zero, their energies agreed within 0.13 meV per atom in nine of ten, but about one magnetic run in fifty ended in another state."}, "notes": ["A learned potential took the relaxation's first steps, and DFT finished it. No distortion of lower symmetry was looked for, except any that an order of spins or orbitals brings, so the crystal may be unstable against one.", "The values with spin–orbit coupling rest on a further run, with no atom moved and the spins started along c. All the others leave it out. In our tests on four compounds of Pb, formation energies lay 0.12 eV per atom below measured enthalpies on average without the coupling, and 0.03 below with it.", "The hull is built from a list of measured and predicted phases of these elements, in the same method. Most of those were relaxed by a learned potential and then loosely by DFT, which in a few left the potential's cell as it was.", "The energies of the metals with a U, and of O₂, F₂ and Cl₂, each have a shift that is fitted to measured formation enthalpies.", "A label such as Cl1 counts that element's sites, in the structure's order.", "The formation energy is relative to fcc Pb, hcp Mg, Cr's fitted energy and Cl₂'s fitted energy.", "Our list of phases has no other structure of this formula, so none was compared.", "In our tests on five chlorides and bromides, the gap in r²SCAN with a U was up to 1.5 eV too narrow.", "With spin–orbit coupling a gap in r²SCAN+U+rVV10 is usually too narrow, so it needn't be nearer the real one than the gap without.", "r²SCAN+U+rVV10 can choose the wrong magnetic order, or give one to a crystal that really has none.", "With a U, an order of the d orbitals can distort a crystal far more than it really does."], "caution": "Some of these results are doubtful; see the notes after them.", "values": {"formation_energy_eV_per_atom": -1.596, "energy_above_hull_meV_per_atom": 34, "band_gap_eV": 1.41, "gap_is_direct": false, "least_direct_gap_eV": 1.43, "density_g_per_cm3": 3.67, "volume_Å3_per_atom": 24.92, "magnetic_order": "ferromagnetic", "kind_of_order_is_decided_in_this_method": false, "net_moment_μB_per_formula_unit": 4.0, "formation_energy_with_spin_orbit_eV_per_atom": -1.561, "band_gap_with_spin_orbit_eV": 1.29, "dimensions_of_bonding": 3, "is_polar": true, "nearest_neighbours_Å": {"Cr–Cl": 2.41, "Mg–Cl": 2.45, "Pb–Cl": 2.8}, "neighbours": {"Pb": "6 Cl at 2.80 to 3.00 Å [PbCl₆ octahedron, angles 87 to 93°]", "Mg": "6 Cl at 2.45 to 2.55 Å [MgCl₆ octahedron, angles 80 to 99°]", "Cr": "6 Cl (1 at 2.41, 3 at 2.42 and 2 at 2.70 Å) [CrCl₆ octahedron, uneven bonds, angles 82 to 99°]", "Cl1, Cl2, Cl3, Cl5 and Cl6": "1 Mg at 2.48 to 2.55 Å, 1 Cr at 2.41 to 2.70 Å and 1 Pb at 2.80 to 3.00 Å", "Cl4": "1 Mg at 2.45 Å, 1 Cr at 2.70 Å and 1 Pb at 2.81 Å"}, "shortest_distances_of_other_pairs_Å": {"Mg–Cr": 3.72}, "lowest_mixture_of_other_formulas": [{"formula": "CrCl2", "space_group": "Pnnm", "share_of_atoms": 0.333, "formation_energy_eV_per_atom": -1.346, "structure_is_from": "the Materials Project"}, {"formula": "MgCl2", "space_group": "R-3m", "share_of_atoms": 0.333, "formation_energy_eV_per_atom": -2.155, "structure_is_from": "the Materials Project"}, {"formula": "PbCl2", "space_group": "Pnma", "share_of_atoms": 0.333, "formation_energy_eV_per_atom": -1.389, "structure_is_from": "the Materials Project"}], "energy_above_that_mixture_meV_per_atom": 34}, "structure": {"cell": {"a": 6.352, "b": 11.407, "c": 12.388, "beta": 91.55}, "sites": [["Pb", "4a", 0, 0.0032, 0], ["Mg", "4a", 0.008, 0.3353, 0.7489], ["Cr", "4a", 0.0077, 0.335, 0.2487], ["Cl", "4a", 0.1388, 0.4869, 0.6237], ["Cl", "4a", 0.179, 0.1926, 0.1372], ["Cl", "4a", 0.1861, 0.1799, 0.6399], ["Cl", "4a", 0.3152, 0.3255, 0.8729], ["Cl", "4a", 0.3194, 0.3148, 0.3642], ["Cl", "4a", 0.3671, 0.005, 0.8528]], "relaxed_in": "r²SCAN+U+rVV10 (U = 1 eV on Cr)", "before_relaxation": {"source": "a calculated one from the Alexandria database", "space_group": "P-31c", "cell": {"a": 6.51, "c": 12.636}, "sites": [["Pb", "2b", 0, 0, 0], ["Mg", "2c", "1/3", "2/3", 0.25], ["Cr", "2d", "2/3", "1/3", 0.25], ["Cl", "12i", 0.0034, 0.3657, 0.6382]]}}, "notes_on_the_results": {"notes": ["The lowest orders that were compared lie within 1 meV per magnetic atom of each other, so in this method the crystal would order only below about 10 K, if at all, unless other pairs of spins couple more strongly.", "The crystal's relaxation began in space group P-31c with 18 atoms in the primitive cell, and didn't keep that symmetry.", "Through its 6 Cl, Pb shares corners with 6 Mg and 6 Cr. Through its 6 Cl, Mg shares edges with 3 Cr, and corners with 6 Pb. Through its 6 Cl, Cr shares edges with 3 Mg, and corners with 6 Pb.", "The magnetic order is undecided, since the lowest states are too close to rank with confidence.", "The gap depends on the order: in r²SCAN+U+rVV10 and on the same k-points, another state, with opposed spins and no net moment, has a gap that is 0.07 eV wider.", "Occupations of the d shells' natural orbitals, out of 1 for each spin, with U = 1 eV on Cr: Cr, majority 0.99 × 3, 0.97, 0.26 and minority 0.16, 0.09, 0.05, 0.04, 0.03.", "The electrons with a U may settle in several states, and this is the lowest that a search found in this cell. The orbitals with a U have less symmetry than the starting structure, and the atoms were free to follow.", "The band gap is indirect, from a point near k = (0.29, 0.59, −0.29) to a point near k = (0, 0.63, 0). Both edges of the gap belong to the majority spin. The least direct gap within one spin lies at a point near k = (0, 0.63, 0). Here k is in the reciprocal axes of the conventional cell."]}, "run_times": {"relaxation_and_ground_state": ["The learned potential PET-OMat, first guess at the structure, which DFT may not use (18 atoms): 8 s on 4 vCPUs (Intel Xeon).", "r²SCAN+U+rVV10 single point (18 atoms, 32 k-points, spin-polarised): 2.2 min on 4 vCPUs (Intel Xeon).", "r²SCAN+U+rVV10 search for the lowest filling of the orbitals, 3 runs (18 atoms, spin-polarised, light settings): from 19 s (9 k-points) to 7.9 min (12 k-points) on 4 vCPUs, summing to 8.7 min.", "r²SCAN+U+rVV10 single point, 7 runs (18 atoms, spin-polarised): from 10 s (12 k-points, light settings) to 93 s (32 k-points) on 4 vCPUs, summing to 5.8 min.", "r²SCAN+U+rVV10 single point, 22 runs (spin-polarised): from 8 s (18 atoms, 24 k-points, light settings) to 1.9 min (72 atoms, 20 k-points) on 16 vCPUs, summing to 9.9 min.", "r²SCAN+U+rVV10 relaxation, 2 runs (18 atoms, spin-polarised): 63 s (24 k-points, 9 steps) and 64 s (48 k-points, 10 steps) on 16 vCPUs (Intel Xeon).", "r²SCAN+U+rVV10 single point with band energies, 3 runs (18 atoms, spin-polarised): from 9 s (18 k-points, bands at 15 k-points) to 87 s (80 k-points, bands at 82 k-points) on 16 vCPUs, summing to 2.4 min.", "r²SCAN+U+rVV10+SOC single point with band energies, 2 runs (18 atoms, 18 k-points): 18 s (bands at 15 k-points) and 18 s (with a search for the band edges over many further k-points) on 16 vCPUs (AMD EPYC).", "Together these used 5.1 vCPU-hours."]}}